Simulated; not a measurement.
{"material": "amorphous Hf₇₁La₂₃Al₆ oxynitride with 36% N", "nominal_atomic_percent": {"Al": 2.33, "Hf": 27.6, "La": 8.94, "N": 22.0, "O": 39.12}, "how_its_cells_were_made": "The learned potential PET-MAD-S 1.6 cooled 6 melts of about 100 atoms (starting temperature 4400 to 4500 K) at 96 to 290 K/ps, with its pressure corrected to DFT's, to 45% of their starting temperature, and then to 300 K in a few ps. VASP, in r²SCAN+rVV10 without spin, then relaxed each glass's atoms and volume at 0 K. Springs kept the hot anions from pairing. So fast a quench leaves more disorder than a real glass has, and the composition may really crystallise or unmix.", "cell": "Number 6 of 6. One cell's values scatter about the glass's.", "atoms_in_the_cell": {"Al": 2, "Hf": 27, "La": 9, "N": 21, "O": 39}, "structure": {"method": "A learned potential's quench, last relaxed in r²SCAN+rVV10 by our DFT code.", "cubic_cell_side_angstrom": 11.084, "positions_angstrom": {"Al": [[3.96, 6.32, 0.9], [5.58, 10.02, 7.81]], "Hf": [[1.81, 0.8, 3.38], [7.73, 7.91, 5.49], [4.67, 1.88, 3.96], [10.14, 3.36, 2.79], [10.1, 0.81, 0.87], [0.03, 9.42, 10.46], [3.89, 6.72, 6.03], [7.45, 0.23, 5.68], [3.97, 1.22, 6.88], [9.11, 7.07, 9.22], [6.07, 8.5, 10.5], [7.37, 1.62, 2.42], [6.23, 6.51, 8.0], [9.86, 2.07, 5.65], [1.5, 8.85, 2.23], [10.24, 6.09, 4.12], [3.63, 4.27, 9.32], [1.79, 3.29, 1.34], [6.63, 2.64, 7.85], [2.24, 5.98, 3.41], [7.17, 0.64, 10.61], [2.55, 9.68, 5.66], [4.82, 3.44, 1.26], [11.08, 4.26, 8.87], [10.39, 9.86, 5.08], [8.74, 4.6, 6.52], [0.29, 7.4, 6.82]], "La": [[0.31, 0.55, 8.08], [1.81, 3.69, 5.92], [8.53, 8.89, 2.07], [4.96, 9.25, 3.14], [0.06, 6.11, 0.77], [3.68, 0.43, 11.06], [7.54, 4.59, 11.04], [2.85, 7.96, 9.32], [6.19, 5.45, 3.86]], "N": [[3.55, 5.26, 4.75], [7.88, 2.69, 6.15], [3.43, 8.24, 4.65], [1.05, 10.06, 3.98], [0.31, 7.32, 2.83], [5.9, 6.82, 6.0], [0.48, 1.84, 2.0], [10.53, 2.98, 7.45], [0.81, 4.55, 2.75], [7.2, 6.84, 9.99], [6.03, 3.17, 2.94], [9.49, 0.2, 6.32], [5.87, 1.58, 0.72], [9.99, 7.88, 5.39], [3.46, 0.31, 4.81], [8.25, 0.07, 1.28], [10.18, 0.16, 10.07], [8.3, 5.85, 5.03], [6.04, 0.77, 7.14], [5.87, 10.47, 9.7], [3.32, 2.15, 2.44]], "O": [[1.82, 4.59, 8.21], [9.56, 8.08, 10.99], [4.36, 7.89, 0.03], [8.89, 2.7, 1.24], [0.73, 1.79, 4.85], [6.32, 0.52, 3.88], [2.97, 5.82, 10.52], [3.21, 4.83, 1.79], [9.03, 1.8, 3.71], [6.44, 9.15, 1.24], [9.61, 5.31, 10.05], [1.83, 10.22, 9.77], [4.61, 2.81, 8.18], [0.66, 9.58, 6.64], [5.26, 8.29, 8.48], [4.31, 5.77, 8.03], [7.28, 4.69, 7.97], [6.69, 9.54, 6.38], [1.32, 8.09, 0.28], [3.13, 7.37, 2.18], [2.3, 7.66, 7.07], [3.79, 10.23, 7.31], [6.86, 7.83, 3.57], [8.09, 7.47, 7.53], [2.96, 10.39, 1.92], [11.0, 8.06, 8.8], [3.19, 2.78, 10.87], [2.19, 1.72, 7.54], [9.32, 5.25, 2.3], [10.24, 5.79, 7.62], [7.6, 2.27, 9.51], [5.57, 5.57, 1.46], [10.97, 10.06, 1.38], [0.89, 6.0, 5.31], [8.44, 9.82, 4.35], [4.13, 2.79, 5.59], [5.36, 4.18, 10.41], [10.15, 4.04, 4.82], [0.61, 3.84, 10.8]]}}, "density": {"method": "The volume that VASP's r²SCAN+rVV10 gave after the learned potential's quench.", "known_error": "It was 4% from the measured density (root mean square) in 45 oxide glasses and dense films.", "g_per_cm3": 8.59}, "thermal_conductivity": {"method": "Calculated by the harmonic theory of Allen and Feldman, in r²SCAN+rVV10 without spin, by our plane-wave PAW DFT code. That relaxed the cell's atoms again at its volume, to 0.003 eV/Å, and found its force constants by perturbation theory, at 500 eV and Γ. They were interpolated to 4×4×4 wavevectors, with the long-ranged forces of the Born charges. A mode's diffusivity sums its couplings to the others by the heat flux, and we gave that sum's delta function a Gaussian's standard deviation of 1.1 meV, which is four spacings of the lower half of the modes. The modes have Bose–Einstein statistics, and the structure is frozen at every temperature. Anharmonicity, the long free paths of sound waves, any electrons' heat and a film's interfaces are left out.", "known_error": "It usually reads low, and it failed its check on films. For about 55 bulk oxide glasses at room temperature, it gave a median 0.8 of the measured value, and 0.65 to 1.1 for eight in ten. About a quarter of those were measured as diffusivities, which we multiplied by our own heat capacities. For 19 oxide and nitride films the median was 0.8 too, but that range was 0.5 to 1.6, and it predicted the changes between one laboratory's films no better than assuming none. In–Zn and In–Ga–Zn oxides read 0.45 to 0.75, and no oxide of Hf or Zr could be checked. Other temperatures are nearly unchecked, and the cold values can be much lower still, as Si₃N₄'s was at 100 K.", "at_300_k_w_per_m_k": 0.761, "along_x_y_and_z_at_300_k_w_per_m_k": [0.739, 0.761, 0.782], "by_temperature_w_per_m_k": {"100 K": 0.394, "150 K": 0.531, "200 K": 0.634, "250 K": 0.708, "300 K": 0.761, "400 K": 0.826, "500 K": 0.862, "600 K": 0.884}}, "dielectric_response": {"method": "Perturbation theory in r²SCAN+rVV10 by our DFT code, on a shifted 2×2×2 mesh, with the ions' part from the harmonic modes at Γ. One soft mode can dominate that part in a cell.", "known_error": "These weren't themselves checked against measurements. In 356 oxide cells both constants were a median 2% above those of a method in VASP, whose static constant erred by about 25% against measured oxides. That one was 1.6 to 1.8 times too high for five of nine films with much La or Zr, and only 0.4 to 0.6 of the four highest measured constants, those of Nb₂O₅, SrTa₂O₆, LaLuO₃ and a bismuth borate.", "electronic_dielectric_constant": 5.25, "static_dielectric_constant": 22.9, "mean_born_charges_e": {"Al": 3.14, "Hf": 4.65, "La": 4.27, "N": -3.21, "O": -2.64}}, "notes_on_the_results": {"remarks": ["1 of the 6 melts showed Bragg peaks at first, and ended amorphous only when cooled again, faster."]}, "run_times": ["r²SCAN+rVV10 relaxation, perturbation theory with a field and Allen–Feldman sums in our DFT code (98 atoms): 955 s on 16 vCPUs (AMD EPYC)."]}